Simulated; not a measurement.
{"formula": "SnGeSe2", "space_group": "P2_1/m", "property": "refractive index and optical absorption", "method": {"name": "r²SCAN+rVV10 by independent particles, moved to HSE06's gap, without excitons, local fields, phonons or spin–orbit coupling", "program": "dft", "known_error": "In our tests on 54 crystals with direct gaps over 1.2 eV, it missed the refractive index measured below the gap by 3% on average, while Abbe numbers were about a quarter too high, and absorption near the edge was often only half the measured."}, "notes": ["Local fields would lower the index and the absorption most for light polarised perpendicular to its layers. In our tests on four layered semiconductors, that index less the one within the layers was 0.2 to 0.6 too high, so a large birefringence may be half the real one, and a small one many times too small or of the wrong sign.", "Coordinates of k are in the reciprocal axes of the conventional cell."], "caution": "Some of these results are doubtful; see the notes after them.", "values": {"refractive_index_at_long_wavelengths": 3.72, "electronic_permittivity": 13.8, "refractive_index_at_589_nm": 4.85, "refractive_index_at_589_nm_by_polarisation": {"at 22° from a": 4.36, "along b": 4.98, "at 22° from c": 5.17}, "birefringence_at_long_wavelengths": 0.228, "birefringence_at_589_nm": 0.817, "abbe_number": null, "onset_of_direct_absorption_at_1_per_μm_eV": 1.35, "onset_above_band_gap_eV": 0.37, "onset_of_direct_absorption_at_10_per_μm_eV": 1.92, "direct_absorption_at_589_nm_per_μm": 18, "efficiency_of_an_ideal_solar_cell_0.5_μm_thick_by_direct_absorption_percent": 21.5}, "structure": {"cell": {"a": 4.562, "b": 3.962, "c": 11.282, "beta": 90.44}, "sites": [["Sn", "2e", 0.1061, 0.25, 0.1223], ["Ge", "2e", 0.3724, 0.25, 0.6207], ["Se", "2e", -0.0072, 0.25, 0.3603], ["Se", "2e", 0.4847, 0.25, 0.8444]], "relaxed_in": "r²SCAN+rVV10", "starting_structure": "a calculated one from the Open Quantum Materials Database"}, "ground_state": {"method": "r²SCAN+rVV10", "program": "dft", "energy_above_hull_meV_per_atom": 29, "magnetic_order": "none"}, "notes_on_the_results": {"notes": ["Every transition is moved up by 0.25 eV, which makes the least direct gap 1.30 eV, as in HSE06. The band gap in HSE06 is 0.98 eV, and without phonons nothing is absorbed between the two.", "The transition across r²SCAN+rVV10's least direct gap, at a point near k = (0.42, 0, −0.38), is weak: its Kane energy 2|p|²/m is 0.98 eV, as a mean over polarisations. The first transition at that point whose mean Kane energy is 1 eV or more lies 0.44 eV higher.", "Some polarisation reaches 1 per μm at 1.32 eV, and at 1.58 eV all of them do, a spread of 0.27 eV. The first polarisation lies at 36° from c and the last along b, 90° apart.", "Up to 8 eV, the mean ε₂, smoothed by 0.1 eV, has peaks of 18 at 2.8 eV and 20 at 4.1 eV.", "Light of 589 nm lies above the direct gap, so the index there is the real part of a complex one, which we haven't tested and which can change fast with the wavelength. The mean index rises by 0.1400 from 656 to 486 nm, for an Abbe number of 27.5, which doesn't count, since the crystal absorbs at or near those wavelengths.", "Sunlight (AM1.5G) offers 49.2 mA/cm² above the band gap of 0.98 eV, of which a film 500 nm thick on a mirror, with no reflection at its front, absorbs 34.1 by direct transitions. With only the radiative loss of a perfect absorber with that gap, a film's efficiency would be 21.5%. With so indirect a gap a real film also absorbs with a phonon's help, as silicon does, and could be far more efficient.", "The onsets share the error of HSE06's gap. In our tests on 27 semiconductors to which it gave under 1 eV, HSE06 missed the measured gap by 0.2 eV on average.", "The remaining notes are on the crystal's structure and ground state.", "Another structure of this formula, one from the Materials Project in space group Pmc2_1, lies 8 meV per atom below the crystal.", "At its size, the gap in r²SCAN+rVV10 is typically 20 to 40% too narrow, by our tests, and can be under half the real one."]}, "run_times": {"this_property": ["HSE06 single point with band energies (8 atoms, 72 k-points, bands at 9 k-points): 22 s on 16 vCPUs (AMD EPYC).", "r²SCAN+rVV10 single point with independent-particle optics (8 atoms, 168 k-points, 98 bands, k·p interpolation between the k-points): 57 s on 4 vCPUs (AMD EPYC).", "r²SCAN+rVV10 single point with independent-particle optics (8 atoms, 168 k-points, 1 k-point for the optics, 13 empty bands): 36 s on 4 vCPUs (AMD EPYC).", "Together these used 12 vCPU-minutes."]}}